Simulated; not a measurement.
{"material": "amorphous In₆₂Sn₃₈ oxide", "family": "amorphous oxide semiconductors", "design": {"base": "Sn", "second": "In", "second_percent": 62, "third": null, "third_percent": 0, "fourth": null, "fourth_percent": 0}, "nominal_atomic_percent": {"In": 23.05, "O": 62.83, "Sn": 14.13}, "method": "One cell of this glass, which learned potentials quenched from the melt and DFT then relaxed. One cell's values scatter about the glass's. Springs kept the hot anions from pairing. So fast a quench leaves more disorder than a real glass has, and the composition may really crystallise or unmix. VASP then calculated the cells in r²SCAN+rVV10 at one k-point, without spin. A cell counts as relaxed if no force is over 0.15 eV/Å. A learned potential proposes how the ions follow a strain or a field, and directions in which it slides are pinned. That can leave one cell's modulus a fifth too high. The moduli are Voigt's averages, an upper bound. Neighbours are counted within 1.32 times the cation's usual distance to its three nearest anions, and their means are over the cations. The mean bond length averages each kind of bond's median. The formation energy is from the elements' crystals and molecules, whose runs had their own cutoff and k-meshes, with no correction. The electrons' responses are plain r²SCAN's. The spectrum is of independent electrons on a finer mesh, with the empty bands raised by HSE06's shift. Tauc's line is fitted where α is 30,000 to 200,000 per cm, and no gap is given where it ends well below the cells' lowest transitions. The index is at 633 nm, from ε∞ in a finite field, with that spectrum's dispersion.", "check_against_measurements": {"summary": "Against measurements on dense films and bulk glasses of oxides and oxynitrides, this method's mean error, and its root-mean-square error in a change, were: density 1% low and 5% (45 cases); Young's modulus 18% low and 21% (29 cases); index 1% high and 3% (34 cases); dielectric constant κ 3% low and 37% (76 cases); Tauc gap 13% low and 23% (31 cases, and 1 with no value). Over amorphous materials of all sorts, they were 1% high and 2% for 50 bond lengths, and 1% high and 13% for 53 coordination numbers. No formation energy or thermal conductivity was compared.", "properties": {"density": {"bar": "met", "least_change_taken_as_resolved": "12%"}, "Young's modulus": {"bar": "missed, with an error in a change of 21% (23% among films), against a bar of 11% and 64% for predicting no change", "least_change_taken_as_resolved": "26%"}, "refractive index": {"bar": "missed, with an error in a change of 4.1% among films, against a bar of 3.5% and 19% for predicting no change", "least_change_taken_as_resolved": "7%"}, "dielectric constant κ": {"bar": "missed, with an error in a change of 37% (45% among films), against a bar of 15% and 90% for predicting no change", "least_change_taken_as_resolved": "57%"}, "mean bond length": {"bar": "missed, with an error in a change of 2.7% among films, against a bar of 2% and 22% for predicting no change", "least_change_taken_as_resolved": "4%"}, "mean coordination number": {"bar": "missed, with an error in a change of 13% (15% among films), against a bar of 10% and 69% for predicting no change", "least_change_taken_as_resolved": "17%"}}}, "atoms_in_the_cell": {"In": 24, "O": 64, "Sn": 14}, "density_g_per_cm3": 6.752, "youngs_modulus_gpa": 120.34, "mean_coordination": 5.711, "mean_bond_length_angstrom": 2.126, "formation_energy_ev_per_atom": -1.762, "static_dielectric_constant": 15.622, "bulk_modulus_gpa": 120.271, "shear_modulus_gpa": 45.131, "hse06_gap_between_levels_at_gamma_ev": 1.998, "failures": [], "structure_from_the_learned_potential": {"cubic_cell_side_angstrom": 11.029, "positions_angstrom": {"In": [[5.95, 2.27, 7.606], [4.5, 0.278, 4.077], [5.604, 8.444, 4.258], [10.107, 7.13, 7.788], [2.443, 5.904, 4.395], [4.227, 0.307, 0.182], [4.149, 10.279, 7.528], [3.883, 2.911, 2.687], [10.552, 7.145, 2.116], [1.82, 6.81, 10.521], [0.222, 9.927, 10.996], [5.011, 7.814, 10.36], [10.914, 4.022, 3.417], [0.69, 4.317, 8.238], [8.477, 8.617, 10.216], [5.193, 4.881, 5.781], [7.1, 10.178, 1.737], [10.335, 1.329, 5.581], [9.631, 1.14, 1.692], [9.494, 1.804, 9.122], [0.302, 10.021, 7.751], [3.773, 4.21, 10.037], [3.196, 8.698, 1.983], [7.827, 5.801, 4.454]], "O": [[3.733, 0.341, 9.29], [6.034, 0.233, 7.949], [10.521, 8.51, 3.707], [1.114, 6.468, 8.356], [8.022, 4.354, 10.591], [2.712, 2.29, 10.729], [2.808, 1.606, 4.378], [10.304, 3.226, 1.505], [6.026, 6.183, 0.303], [4.349, 9.83, 5.461], [2.365, 9.065, 7.934], [8.619, 7.035, 5.941], [4.141, 4.744, 3.702], [1.611, 4.774, 10.648], [0.949, 5.835, 2.895], [2.835, 0.977, 7.103], [3.97, 7.31, 3.373], [9.111, 6.984, 0.599], [2.032, 7.622, 5.543], [3.467, 0.826, 2.055], [3.461, 6.855, 0.884], [1.75, 2.967, 2.368], [9.526, 0.474, 7.605], [4.471, 4.062, 1.041], [5.02, 8.193, 8.078], [6.622, 9.041, 0.002], [6.364, 5.459, 7.623], [8.169, 6.861, 8.836], [7.955, 0.809, 2.821], [6.604, 6.185, 2.787], [10.556, 8.611, 6.386], [3.653, 9.333, 0.086], [7.932, 9.183, 8.147], [5.553, 3.089, 9.623], [8.544, 1.579, 10.893], [1.455, 4.11, 5.027], [0.848, 10.829, 5.859], [0.198, 2.771, 9.639], [8.994, 10.718, 5.28], [6.062, 0.932, 0.734], [0.562, 2.464, 6.945], [7.63, 8.669, 3.274], [9.389, 2.947, 4.507], [7.074, 1.447, 5.852], [10.84, 0.948, 3.527], [6.954, 4.076, 5.006], [9.241, 5.569, 2.931], [0.655, 0.735, 0.985], [7.932, 2.886, 8.2], [0.7, 0.18, 9.366], [4.5, 3.005, 6.295], [9.821, 5.038, 7.887], [2.62, 3.47, 8.255], [6.978, 9.16, 5.837], [9.289, 10.046, 0.749], [10.496, 8.692, 9.341], [5.505, 1.978, 3.583], [5.145, 9.791, 2.684], [2.01, 9.874, 3.27], [6.021, 6.803, 5.461], [7.278, 3.594, 1.937], [3.593, 6.366, 9.351], [1.004, 8.184, 0.856], [3.381, 5.661, 6.403]], "Sn": [[2.478, 2.684, 6.093], [8.858, 8.821, 4.838], [2.153, 1.512, 8.921], [7.683, 10.803, 6.885], [1.615, 0.861, 2.829], [7.943, 4.831, 8.655], [1.008, 9.143, 4.887], [0.98, 3.057, 0.488], [6.838, 7.577, 7.264], [7.426, 2.372, 4.031], [6.862, 2.672, 0.173], [2.942, 7.216, 7.51], [7.823, 5.552, 1.244], [4.787, 5.84, 2.011]]}}, "structure_relaxed_by_dft": {"cubic_cell_side_angstrom": 11.02, "positions_angstrom": {"In": [[5.946, 2.263, 7.598], [4.5, 0.277, 4.085], [5.603, 8.431, 4.253], [10.094, 7.129, 7.787], [2.45, 5.901, 4.388], [4.228, 0.29, 0.185], [4.144, 10.261, 7.529], [3.882, 2.905, 2.665], [10.545, 7.147, 2.119], [1.819, 6.813, 10.518], [0.224, 9.928, 10.989], [5.013, 7.802, 10.347], [10.909, 4.018, 3.422], [0.671, 4.302, 8.146], [8.47, 8.608, 10.209], [5.184, 4.874, 5.779], [7.102, 10.168, 1.736], [10.307, 1.33, 5.567], [9.613, 1.165, 1.682], [9.501, 1.803, 9.118], [0.294, 10.026, 7.743], [3.765, 4.207, 10.035], [3.188, 8.688, 1.983], [7.837, 5.783, 4.462]], "O": [[3.738, 0.343, 9.283], [6.026, 0.223, 7.943], [10.521, 8.519, 3.698], [1.103, 6.438, 8.337], [8.006, 4.355, 10.586], [2.707, 2.291, 10.73], [2.801, 1.595, 4.373], [10.287, 3.251, 1.5], [6.04, 6.186, 0.308], [4.327, 9.807, 5.456], [2.347, 9.055, 7.94], [8.618, 7.027, 5.945], [4.133, 4.733, 3.691], [1.663, 4.789, 10.71], [0.949, 5.839, 2.908], [2.82, 0.958, 7.092], [3.967, 7.305, 3.377], [9.115, 6.974, 0.592], [2.042, 7.619, 5.539], [3.463, 0.813, 2.048], [3.468, 6.836, 0.887], [1.749, 2.97, 2.368], [9.514, 0.462, 7.607], [4.53, 4.037, 1.027], [5.013, 8.187, 8.061], [6.611, 9.035, 11.017], [6.346, 5.452, 7.626], [8.154, 6.853, 8.844], [7.951, 0.8, 2.828], [6.607, 6.169, 2.796], [10.558, 8.597, 6.379], [3.637, 9.311, 0.073], [7.938, 9.167, 8.135], [5.544, 3.086, 9.605], [8.53, 1.593, 10.883], [1.444, 4.12, 5.053], [0.842, 10.834, 5.847], [0.188, 2.824, 9.627], [8.988, 10.704, 5.271], [6.065, 0.919, 0.728], [0.548, 2.446, 6.933], [7.634, 8.643, 3.265], [9.369, 2.965, 4.508], [7.057, 1.436, 5.836], [10.827, 0.989, 3.517], [6.94, 4.07, 5.01], [9.246, 5.57, 2.931], [0.65, 0.745, 0.978], [7.927, 2.877, 8.193], [0.686, 0.209, 9.36], [4.49, 2.993, 6.292], [9.79, 5.034, 7.849], [2.613, 3.466, 8.245], [6.969, 9.154, 5.827], [9.272, 10.039, 0.739], [10.502, 8.684, 9.339], [5.497, 1.973, 3.568], [5.147, 9.783, 2.682], [1.998, 9.871, 3.261], [6.016, 6.793, 5.462], [7.292, 3.579, 1.953], [3.586, 6.369, 9.34], [1.012, 8.189, 0.867], [3.374, 5.65, 6.402]], "Sn": [[2.476, 2.667, 6.083], [8.857, 8.807, 4.834], [2.162, 1.515, 8.919], [7.676, 10.79, 6.88], [1.61, 0.864, 2.822], [7.929, 4.823, 8.65], [1.02, 9.14, 4.888], [0.976, 3.075, 0.485], [6.829, 7.567, 7.257], [7.413, 2.375, 4.019], [6.836, 2.677, 0.183], [2.926, 7.204, 7.506], [7.83, 5.54, 1.253], [4.796, 5.83, 2.01]]}}, "run_times": ["melt and quench on the learned potential PET-MAD-S 1.6 (with VASP's single points, to correct its pressure), 6 runs (97 to 102 atoms): 2,914 to 6,738 s each on 16 vCPUs (AMD EPYC).", "r²SCAN+rVV10 relaxation in VASP, 6 runs (97 to 102 atoms): 578 to 2,314 s each on 16 vCPUs (AMD EPYC).", "r²SCAN response to a field in VASP, 4 runs (97 to 102 atoms): 1,902 to 4,080 s each on 16 vCPUs (AMD EPYC, Intel Xeon).", "r²SCAN+rVV10 force constants in VASP, 4 runs (97 to 102 atoms): 699 to 1,230 s each on 16 vCPUs (AMD EPYC).", "r²SCAN+rVV10 elastic constants in VASP, 6 runs (97 to 102 atoms): 1,122 to 2,299 s each on 16 vCPUs (AMD EPYC, Intel Xeon).", "HSE06 levels in VASP, 4 runs (97 to 102 atoms): 212 to 352 s each on 16 vCPUs (AMD EPYC, Intel Xeon).", "r²SCAN optical spectrum in VASP, 4 runs (97 to 102 atoms): 1,245 to 2,155 s each on 16 vCPUs (AMD EPYC, Intel Xeon)."]}